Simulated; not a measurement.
{"formula": "Ni2RhGa", "space_group": "P4/mmm", "property": "Bader charges", "method": {"name": "r²SCAN, with Bader's analysis of the density", "program": "our DFT code", "known_error": "In our tests on over 100 crystals, our DFT code's and VASP's mean charges of an element differed by 0.01 e in the median, and by about 0.3 e at most, in perchlorates, where our DFT code's match a calculation with all the electrons."}, "notes": ["A Bader charge is not an oxidation state: in a salt it's usually smaller, and in an alloy it also counts how the atoms share the space.", "Our own script averages the atoms' charges, and gives any maximum of the density on a bond between two like atoms of a non-metal or metalloid to those atoms.", "Electrons between the atoms, as in an electride, count as an atom's unless the density has a maximum there.", "The remaining notes are on the crystal's structure and ground state.", "r²SCAN can give a metal moments that are too large, or that the real one lacks, and can choose the wrong order."], "values": {"mean_charges_e": {"Ni": -0.01, "Rh": -0.54, "Ga": 0.56}, "mean_basin_volumes_Å3": {"Ni": 11.1, "Rh": 15.4, "Ga": 10.9}}, "structure": {"cell": {"a": 3.566, "c": 3.817}, "sites": [["Ni", "2e", 0, 0.5, 0.5], ["Rh", "1a", 0, 0, 0], ["Ga", "1c", 0.5, 0.5, 0]], "relaxed_in": "r²SCAN", "starting_structure": "a calculated one from the Alexandria database"}, "ground_state": {"method": "r²SCAN", "program": "our DFT code", "energy_above_hull_meV_per_atom": 69, "magnetic_order": "ferromagnetic"}, "run_times": {"this_property": ["Our DFT code, r²SCAN single point with Bader charges (4 atoms, 4,056 k-points, spin-polarised): 2.1 min on 4 vCPUs (Intel Xeon)."]}}